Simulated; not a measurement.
{"step": "Ni(CH3NC(CH3)NCH2)* → Ni* + CH3NC(CH3)NCH2*", "face": "Ni(111)", "about": "Part of a network of reactions for the thermal atomic layer deposition of Ni on itself. The slab was cut from the crystal at rev-vdW-DF2's lattice (a = 3.497 Å), and is 6.1 Å thick, with its lowest 50% of atoms held. It's a magnet in rev-vdW-DF2, with up to 0.7 μB on an atom, and the learned potentials that proposed its structures take no spin. In rev-vdW-DF2's tests of this slab with Cl, CO and an adatom, a finer k-mesh than the energies' moved an energy of adsorption by up to 0.01 eV (0.8%), a wider cell (where the site was the same) by 0.007 eV (0.4%), and more held layers by 0.01 eV (0.6%), where the percentages are of those energies' mean size. r²SCAN+rVV10 makes the clean slab a stronger magnet than rev-vdW-DF2 does (0.81 μB an atom against 0.65), and can stand apart on it: counted from CH₄ and H₂, it puts a C atom 0.48 eV higher, against at most 0.13 on the pure metals without spin.", "method": "Plane-wave PAW DFT in our DFT code. rev-vdW-DF2 made the structures and vibrations, from starts that learned potentials proposed, and r²SCAN+rVV10, optB88-vdW and RPBE are single points on those structures. optB88-vdW is close kin to rev-vdW-DF2, so their agreement shows little, and RPBE has no dispersion, so it binds large fragments too weakly. A star marks what is adsorbed. Each fragment is alone in its cell on a clean face, where a film that grows is crowded and rough. Energies are electronic, with no zero-point energy unless they say so. The slab is Ni64, with its lowest 32 atoms held, in a cell of 0.85 nm² by 25 Å, with a dipole correction. Its k-mesh is 2×2 shifted for structures and 3×3 shifted for energies, which are extrapolated from a Gaussian smearing of 0.2 eV. Each energy had a search for lower electronic states. rev-vdW-DF2's also tested for a magnet, and the other methods have spin only where it found one. Wavenumbers are with the slab held still, so by the reduced mass the stretch of a bond to one of its atoms is too low, by up to about half where that atom is much the lighter. Reactants and products are each at their lowest found, and apart, from runs that aren't among those timed here. Atoms count as bonded within 1.22 times the sum of their covalent radii plus 0.1 Å, and hollows of different stacking aren't told apart.", "search": "The learned potential PET-MAD began 32 scans, and refined the lowest, which it also tried at 24 other places. Another learned potential climbed from 32 copies of the lowest tops. DFT tried 2 of the lowest paths, and a lower one may exist. Moves between sites and conformers are taken to be faster than the step. One calculator jumped between all these structures, which is the likely cause of any warning on its trajectory's energy.", "known_errors": ["Against 15 barriers of small molecules on Ru, Rh, Ir and NiAl, derived from measurements (three are those of functionals that match molecular beams, one of them RPBE), the mean absolute error was 0.41 eV (46% of the mean size) in rev-vdW-DF2, 0.50 (55%) in r²SCAN+rVV10, 0.35 (39%) in optB88-vdW and 0.16 (18%) in RPBE. On average rev-vdW-DF2 put the 7 from the gas 0.56 eV (77%) too low, the 5 splittings on the surface 0.29 eV (31%) too low and the 3 recombinations 0.28 eV (22%) too high. In rev-vdW-DF2, 29 differences between them of over 0.2 eV (0.87 on average) were 58% off, and 86% had the right sign. So rev-vdW-DF2 missed our pass mark (0.2 eV and 25%, with differences under 50% off and 85% right in sign). RPBE met it. Trends between faces are barely tested. No measured case had a halogen, a precursor or a large ligand, or was on Mo or a silicide.", "In all 26 whole reactions that were checked against tabulated enthalpies (of metal halides, carbonyls and RuO₄), all four methods put the way from the gaseous precursor to the film too far uphill, by a mean 1.6 to 1.9 eV a molecule (47% to 57% of the mean size). Their spread doesn't show this error, and how it's shared among the steps is unknown.", "A random 162 steps were searched again on PET-MAD alone, about three times as hard and from another seed. In rev-vdW-DF2 its top was over 0.1 eV lower (about 14% of a typical barrier) in 24, and that much higher in 11. Only 10 of the lower ones were converged saddles that lead to the products, and those were at most 0.5 eV lower.", "As a test of the program alone, VASP made r²SCAN+rVV10 single points on the same structures for 1099 steps of smaller fragments without spin. Its barriers differed from our DFT code's by a mean 0.004 eV (0.6% of their mean size), and by at most 0.03."], "outcome": "The top is a saddle that was converged on DFT's forces, with a negative curvature along its mode. DFT relaxations from its two sides gave the structures before and after it. Those could stop at 0.05 eV/Å, so either may be a shelf and no true minimum.", "top_above_the_reactants_eV": {"rev-vdW-DF2": 0.39, "r²SCAN+rVV10": 0.32, "optB88-vdW": 0.34, "RPBE": 0.72, "range": "0.40 eV, 90% of their mean size (0.07 eV without RPBE)"}, "reaction_energy_eV": {"rev-vdW-DF2": 0.18, "r²SCAN+rVV10": 0.16, "optB88-vdW": 0.13, "RPBE": 0.38, "range": "0.25 eV, 118% of their mean size (0.05 eV without RPBE)", "signs": "agree"}, "rates": {"about": "By transition-state theory, at kT/h over the highest in free energy of the top and the two sides, with no tunnelling, diffusion or count of equivalent paths. Where two fragments meet, a constant is per site, and is to be multiplied by both coverages. The adsorbate's atoms vibrate harmonically on a rigid slab, with imaginary modes and those under 50 cm⁻¹ raised to that, which understates the entropy of what is loosely bound.", "°C": [200, 300, 400], "forward": {"rev-vdW-DF2_zero_point_change_to_the_top_eV": 0.02, "rev-vdW-DF2_prefactor_over_the_top_at_300_°C_per_s": "2.2e+12", "log10_rate_constant_per_s": {"rev-vdW-DF2": [7.9, 8.7, 9.2], "r²SCAN+rVV10": [8.7, 9.3, 9.8], "optB88-vdW": [8.5, 9.2, 9.7], "RPBE": [4.5, 5.9, 6.8], "range": [4.2, 3.4, 3.0], "range_without_RPBE": [0.8, 0.6, 0.6]}}, "backward": {"rev-vdW-DF2_zero_point_change_to_the_top_eV": -0.01, "rev-vdW-DF2_prefactor_over_the_top_at_300_°C_per_s": "2.0e+12", "log10_rate_constant_per_s": {"rev-vdW-DF2": [10.1, 10.5, 10.8], "r²SCAN+rVV10": [10.7, 11.0, 11.2], "optB88-vdW": [10.2, 10.6, 10.8], "RPBE": [8.9, 9.5, 9.9], "range": [1.8, 1.5, 1.3], "range_without_RPBE": [0.6, 0.5, 0.4]}}}, "in_rev-vdW-DF2": {"apart": {"Ni(CH3NC(CH3)NCH2)*": "Ni to 3 Ni; C to 2 Ni; N to 1 Ni", "Ni*": "Ni to 3 Ni", "CH3NC(CH3)NCH2*": "C to 1 Ni; N to 2 Ni; N to 1 Ni"}, "along_the_path": {"before": {"eV_against_the_top_on_the_structures_mesh": -0.2, "parting_Ni1–N11_Å": 1.95, "bonded": "Ni to 3 Ni; C to 1 Ni; N to 2 Ni; N to 1 Ni"}, "top": {"eV_against_the_top_on_the_structures_mesh": 0.0, "parting_Ni1–N11_Å": 2.63, "bonded": "Ni to 3 Ni; C to 1 Ni; N to 2 Ni; N to 1 Ni"}, "after": {"eV_against_the_top_on_the_structures_mesh": -0.04, "parting_Ni1–N11_Å": 3.18, "bonded": "Ni to 3 Ni; C to 1 Ni; N to 2 Ni; N to 1 Ni"}}, "at_the_top": {"bonds_to_the_slab_Å": {"Ni1–Ni(s)": [2.23, 2.27, 2.4], "C2–Ni(s)": [1.94], "N5–Ni(s)": [1.96, 2.03], "N11–Ni(s)": [1.97]}, "own_bonds_Å": {"C2–N5": 1.45, "N5–C6": 1.36, "C6–C7": 1.5, "C6–N11": 1.33, "N11–C12": 1.47}, "bader_charge_e": -0.47, "bader_charges_e": {"Ni1": 0.1, "C2": 0.18, "N5": -1.11, "C6": 0.97, "C7": 0.02, "N11": -1.1, "C12": 0.31}, "work_function_eV": {"clean": 5.33, "with_it": 3.66}, "d_band_centre_of_the_bonded_atoms_when_clean_eV": -1.46, "moment_of_the_cell_μB": {"clean": 41.45, "with_it": 41.51}, "largest_move_of_a_slab_atom_Å": 0.21, "wavenumbers_cm-1": "65i 61 65 101 127 130 138 163 198 214 224 279 294 366 492 515 537 613 628 804 927 990 997 1031 1073 1106 1117 1136 1322 1344 1373 1399 1414 1421 1428 1443 1461 2886 2900 2939 2941 2970 2986 3008 3053", "structure_Å": "Ni1 0.00 0.00 1.74; C2 2.16 -4.91 1.93; H3 1.24 -5.27 2.42; H4 3.07 -5.24 2.46; N5 2.14 -3.49 1.63; C6 2.33 -2.51 2.55; C7 2.66 -2.87 3.97; H8 2.18 -2.19 4.68; H9 3.75 -2.81 4.13; H10 2.34 -3.90 4.20; N11 2.28 -1.25 2.13; C12 2.78 -0.20 3.02; H13 2.25 -0.17 3.99; H14 3.86 -0.33 3.21; H15 2.64 0.77 2.52; Ni(s) 1.00 1.01 -0.03; Ni(s) -0.31 -1.27 -0.07; Ni(s) -1.48 0.91 0.07; Ni(s) 2.22 -5.55 0.09; Ni(s) 3.43 -3.33 0.07; Ni(s) 0.98 -3.33 0.07; Ni(s) 2.21 -1.09 0.17"}}, "run_times": ["a search for a fragment's poses with the learned potential PET-MAD (79 atoms): 775 s on 16 vCPUs (AMD EPYC).", "a search for a step's saddles with the learned potential PET-MAD (79 atoms): 1,026 s on 16 vCPUs (Intel Xeon).", "rev-vdW-DF2 search for a saddle and its ends in our DFT code, with the learned potential PET-MAD choosing the steps (79 atoms): 1,378 s on 16 vCPUs (Intel Xeon).", "rev-vdW-DF2 relaxation of a slab in our DFT code (64 atoms): 78 s on 16 vCPUs (AMD EPYC).", "rev-vdW-DF2 single point on a slab in our DFT code, with a search for lower electronic states, 3 runs (64 to 79 atoms): 123 to 237 s each on 16 vCPUs (AMD EPYC).", "r²SCAN+rVV10 single point on a slab in our DFT code, with a search for lower electronic states, 2 runs (64 to 79 atoms): 622 to 859 s each on 16 vCPUs (AMD EPYC).", "optB88-vdW single point on a slab in our DFT code, with a search for lower electronic states, 2 runs (64 to 79 atoms): 463 to 564 s each on 16 vCPUs (Intel Xeon).", "RPBE single point on a slab in our DFT code, with a search for lower electronic states, 2 runs (64 to 79 atoms): 187 to 474 s each on 16 vCPUs (Intel Xeon).", "searches for saddles and their ends with a learned potential, and not DFT (79 atoms): 23 s on one shared H100.", "rev-vdW-DF2 force constants of an adsorbate by finite differences in our DFT code, 3 runs (79 atoms): 696 to 1,249 s each on 16 vCPUs (AMD EPYC, Intel Xeon)."]}